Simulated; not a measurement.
{"formula": "Mg3Ir", "space_group": "Pnma", "property": "Bader charges", "method": {"name": "r²SCAN, with Bader's analysis of the density", "program": "our DFT code", "known_error": "In our tests on over 100 crystals, our DFT code's and VASP's mean charges of an element differed by 0.01 e in the median, and by about 0.3 e at most, in perchlorates, where our DFT code's match a calculation with all the electrons."}, "notes": ["A Bader charge is not an oxidation state: in a salt it's usually smaller, and in an alloy it also counts how the atoms share the space.", "Our own script averages the atoms' charges, and gives any maximum of the density on a bond between two like atoms of a non-metal or metalloid to those atoms.", "Electrons between the atoms, as in an electride, count as an atom's unless the density has a maximum there.", "The values leave out spin–orbit coupling."], "caution": "The crystal's structure or ground state is in some doubt; see the notes after the results.", "structure": {"cell": {"a": 7.478, "b": 8.05, "c": 5.021}, "sites": [["Mg", "4c", 0.0221, 0.25, 0.0789], ["Mg", "8d", 0.1702, 0.0668, 0.5919], ["Ir", "4c", 0.367, 0.25, 0.9336]], "relaxed_in": "r²SCAN", "starting_structure": "a calculated one from the Alexandria database"}, "values": {"mean_charges_e": {"Mg": 1.47, "Ir": -4.41}, "mean_basin_volumes_Å3": {"Mg": 7.4, "Ir": 53.4}}, "ground_state": {"method": "r²SCAN", "program": "our DFT code", "energy_above_hull_meV_per_atom": 24, "magnetic_order": "none"}, "notes_on_the_results": {"notes": ["The remaining notes are on the crystal's structure and ground state.", "Started from a learned potential's guess instead, DFT relaxes the crystal into another form, with space group P6_3/mmc and 18.40 Å³ per atom, which is 9 meV per atom lower.", "The crystal lies 24 meV per atom above another structure of this formula, one from the Materials Project in space group P6_3cm."]}, "run_times": {"this_property": ["Our DFT code, r²SCAN single point with Bader charges (16 atoms, 300 k-points): 31 s on 16 vCPUs (Intel Xeon)."]}}